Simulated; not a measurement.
{"formula": "Mg3SeS2", "space_group": "Immm", "property": "point defect", "of": {"defect": "Mg vacancy", "site": ["Mg", "2a", 0, 0, 0]}, "method": {"name": "r²SCAN supercell at one k-point, searched from several starting structures in PBEsol, corrected for its size, and set against HSE06's band edges", "program": "VASP 6.6.1, with our DFT code for the band edges and the permittivity, and pydefect 0.10.1 for the correction", "known_error": "This sort of defect wasn't checked systematically, but donors' levels deeper than 0.1 eV were 0.4 eV from measured ones on average, and anion vacancies' 0.6 eV, and localised holes were up to 0.8 eV too deep; formation energies were 0.5 eV off for Schottky and Frenkel pairs, nearly all in halides, and a like calculation of neutral oxygen vacancies was 0.8 eV off."}, "notes": ["Aligned by the mean electrostatic potential, HSE06's valence-band top lies 0.37 eV below r²SCAN's, and its conduction-band bottom 0.08 eV below r²SCAN's, whose gap is 2.93 eV with the supercell's settings. Unless it is said below, a deep level stays put while those edges move, so its depth changes by that edge's shift.", "At a charge of 0 or above, the vacancy's holes can bond the anions around it in many ways. So further starting structures brought those anions together, or moved one towards the empty site. The most promising new structures, if any, were also relaxed in r²SCAN, and count where it finds them clearly lower. A still lower one isn't ruled out.", "The remaining notes are on the crystal's structure and ground state.", "The gap in r²SCAN is typically 20 to 30% too narrow, by our tests."], "caution": "Some of these results are doubtful; see the notes after them.", "structure": {"cell": {"a": 3.74, "b": 5.302, "c": 11.236}, "sites": [["Mg", "2a", 0, 0, 0], ["Mg", "4i", 0, 0, 0.3254], ["Se", "2d", 0.5, 0, 0.5], ["S", "4j", 0.5, 0, 0.1665]], "relaxed_in": "r²SCAN", "starting_structure": "a calculated one from the Alexandria database"}, "values": {"host_band_gap_eV": 3.22, "stable_charges": [2, -1, -2], "further_charges_may_be_stable": true, "transition_levels": [{"charges": "+2/-1", "above_valence_band_eV": null, "below_conduction_band_eV": null}, {"charges": "-1/-2", "above_valence_band_eV": 0.9, "below_conduction_band_eV": 2.32, "kind": "hole localised at the defect"}], "formation_energy_with_fermi_level_at_valence_band_top_eV": {"+2": 1.5, "0": 2.65, "-1": 2.72, "-2": 3.62}, "formation_energy_with_fermi_level_in_mid_gap_eV": 0.4, "growth_for_these_energies": {"favours_the_defect": "most", "chemical_potentials_from_elements_at_0_K_eV": {"Mg": -2.91}, "in_equilibrium_with": ["the phases into which the crystal would decompose, in its place", "solid MgSe from the Materials Project", "solid MgSe₂ from the Materials Project"]}, "opposite_growth": {"chemical_potentials_from_elements_at_0_K_eV": {"Mg": 0.0}, "in_equilibrium_with": ["the phases into which the crystal would decompose, in its place", "elemental Mg"], "adds_to_formation_energy_eV": 2.91}, "unpaired_electrons": {"+2": 0, "-1": 1, "-2": 0}, "capture_of_a_carrier": {"charge_before": -1, "captures": "electron", "zero_phonon_line_eV": 2.32, "relaxation_energy_eV": 0.62, "mean_phonon_energy_meV": 36, "huang_rhys_factor": 17.1, "classical_barrier_to_nonradiative_capture_eV": 1.16, "emission_peak_if_radiative_eV": 1.7, "emission_width_at_300_K_eV": 0.46}}, "ground_state": {"method": "r²SCAN", "program": "our DFT code", "energy_above_hull_meV_per_atom": 15, "magnetic_order": "none"}, "notes_on_the_results": {"notes": ["Charges from +4 to −2 were calculated, in a supercell of 54 atoms whose images lie 11.2 Å apart. There, at one mean-value k-point, away from Γ, VASP relaxed 38 defect structures with PBEsol, and then, with r²SCAN, the best at each charge that the defect held. A relaxation stops, often at its first step in the second functional, once it is predicted to gain under 4 meV more in the first or 8 meV in the second, and that gain is counted. One that runs out of steps may have up to 50 meV left. The size correction (after Kumagai and Oba) uses a static permittivity of 15.5 to 17.0 by axis. Of two sites it is on the one that is lowest at a charge of −2, by 0.01 eV in PBEsol. Its other charges were started only there, and on another site its levels may differ.", "The level (+2/−1) isn't settled, since if the localised hole comes out too deep, it comes out too near the valence band. The crossing (+2/−2) doesn't depend on that, and lies 0.53 eV above the valence-band top. At the level (−1/−2) the hole is localised on a single Se (one with 5 Mg neighbours). Its energy is taken from the orbital that it empties, in the distorted cell with that orbital filled, since r²SCAN would spread it out, and moves with the valence-band top from r²SCAN to HSE06.", "At a charge of −2, its 2 nearest Se (at first 2.65 Å away) move by under 0.05 Å on average, and its 4 nearest S (at first 2.65 Å away) move about 0.1 Å outwards. At a charge of +2, one Se atom nearby moves 2.2 Å, into the empty site, and then has 4 S at 2.38 to 2.81 Å. At a charge of −1 the defect has the localised hole. 57% of its orbital is on one Se, with 22% in all on two S nearby. The Se's 5 bonds to Mg, of 2.59 to 2.67 Å, lengthen by between 0.05 and 0.20 Å.", "At a charge of 0 it or the atoms near it can rearrange, but the best such structure that was found misses being stable by 0.33 eV where it comes nearest: its 2 nearest Se (at first 2.65 Å away) move by up to 0.6 Å inwards, and its 4 nearest S (at first 2.65 Å away) move by up to 0.2 Å outwards and 0.5 Å inwards, and one S and one Se have formed a bond of 2.29 Å.", "These energies put the crystal 15 meV per atom above its competing phases of other formulas, which is within the functional's error, so it is taken as level with them, which narrows the chemical potentials' range or fixes them.", "At a charge of −1 the defect can capture an electron from the conduction-band bottom, which frees 2.32 eV. The atoms then move, by 1.7 amu^½ Å in mass-weighted distance, and give 0.62 eV to phonons, so the emission peaks at 1.70 eV. Of that relaxation, 0.27 eV is the correction for the cell's size, mostly for the ions' polarisation beyond it. The motion and its forces are only those within the cell. By the forces that set off that motion, the phonons' mean energy is 36 meV, and so the Huang–Rhys factor is 17. That makes the band 0.36 eV wide at half its height in the cold, and 0.46 eV at 300 K. The two states' parabolas cross 1.2 eV up, which is the classical barrier to capture without light. Any error in HSE06's gap passes into these energies. Stiff modes rule the phonons' mean energy, so the Huang–Rhys factor is a lower bound. In our tests in GaN, this method's emission peaks were 0.15 to 0.9 eV too low.", "These further numbers aren't settled. States at a charge of +4 and +3 aren't counted, since this method can't put a further, loosely held hole on the same footing as the trapped first one. If they are counted, then by r²SCAN's own states, at +4, +3, +2, +1, 0, −1 and −2, without the trapped one, (+4/+3) lies 0.01 eV above the valence-band top, and (+3/+2) lies 0.14 eV above the valence-band top.", "These numbers aren't settled, and are only for information. Counted from the valence-band top, the runs put the level (+2/−1) at 0.41 eV.", "With the Fermi level less than 1.41 eV below the conduction-band bottom its energy is below zero, so it would form until it had pushed the Fermi level back.", "At a charge of +2 it has in effect become Se on Mg's site beside a vacancy of Se. No barrier to that change was calculated, so a plain vacancy may persist, with other levels. Only the nearest neighbours are listed, so longer bonds may be left out. HSE06 often makes so wide a gap too narrow, by a few tenths of an eV or, in the widest, by over 2 eV, so levels may lie further from one edge or both than is given, and one just inside the true gap may be missed. The edges' error also passes into the formation energies of charged states, and of those with a shallow or localised carrier."]}, "run_times": {"this_property": ["Our DFT code, r²SCAN single point (6 atoms, 72 k-points): 7 s on 4 vCPUs (AMD EPYC).", "Our DFT code, HSE06 single point with band energies (6 atoms, 72 k-points, bands at 1 k-point): 22 s on 16 vCPUs (AMD EPYC).", "Our DFT code, r²SCAN single point with band energies (6 atoms, 243 k-points, bands at 4 k-points): 10 s on 4 vCPUs (AMD EPYC).", "Our DFT code, r²SCAN DFPT Γ-point phonons, permittivity and Born charges with their ground state (6 atoms, 135 k-points, further k-points of its own for the field's response): 13 s on 16 vCPUs (AMD EPYC).", "pydefect, finite-size charge corrections, 45 runs: 1 to 4 s each on 4 vCPUs, summing to 1.8 min.", "Its runs, timed or not, include those on the perfect crystal, and any on an element, but not those behind its hull of competing phases."]}}